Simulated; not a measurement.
{"material": "amorphous Si₃N₄", "defect": "Tl in place of Si", "method": "These results are calculated by density functional theory, in the hybrid HSE06 unless a key names another functional. The film is modelled by 6 periodic cells, with no surface, which were chosen from 32 for a low energy, a wide gap and few dangling bonds. First learned NEP potentials quenched them from the melt at about 20 K/ps and a chosen density, with springs against gas molecules, and the learned PET-MAD-S 1.6 annealed those. r²SCAN then aged each by keeping whichever of over 100 local disturbances lowered it, and r²SCAN+rVV10 relaxed it to zero stress. Plain r²SCAN then relaxed its atoms once more. Each site is a random Si atom of a cell. The film only relaxes about the defect, and isn't melted or annealed with it, so an impurity that was there during growth may be bonded otherwise. Our plane-wave PAW DFT code relaxed each charge at fixed volume and spin, first in r²SCAN (500 eV) from distorted starts and from the neighbouring charges' structures, and then in HSE06 (450 eV) from the best of those, at Γ. Spin–orbit coupling and zero-point motion are left out. Charged cells have Kumagai and Oba's correction, and vertical levels that of Gake et al., both in our own code, with the film's dielectric constants from perturbation theory in r²SCAN, at Γ in one to three of its cells.", "known_error": "In our tests, mostly on vacancies, H and main-group guests in oxides and nitrides, a site's thermodynamic level in HSE06 moved by 0.05 eV in VASP at the same structures (root mean square), by 0.2 in a cell four times as large, and by 0.2 with 60% more starts, which moved a mean of six sites by 0.1. Most hardly moved, and a few by 1 eV or more. Those starts moved HSE06's vertical levels by 0.4 eV, and formation energies in both HSE06 and r²SCAN by 0.2, apart from two sites in Si₃N₄. Where we compared them, HSE06's gaps of such cells lay from about 1.5 eV under measured ones (SiO₂ and AlN) to about 1 over (Nb₂O₅), so whether a level near an edge is in a real film's gap isn't settled.", "check_against_measurements": "We found no measured level of an identified defect in an amorphous nitride. In HSE06, eleven vertical levels in amorphous oxides were 0.9 eV from measured absorption, photoemission and detrapping energies (root mean square), which misses our bar of 0.6, though an absorption also has the attraction that these leave out. The error in a change was 1.2 eV, against 2.1 for predicting none. HSE06's thermodynamic levels in two silicate glasses failed against redox potentials in melts: under 80% of pairs were in order, and changes were worse than predicting none. A melt compensates each charge and these cells don't, and the errors follow the defect's charge, by about 1 eV for each unit.", "definitions": "A level is the Fermi level at which two relaxed charges are equal in energy, whatever barrier lies between them. A vertical level keeps the atoms of its first charge, and has no attraction between electron and hole. Each method's edges are its own highest filled and lowest empty levels of the same cell with nothing added. They can be tail states, and they and the film's own traps can lie on the miscoordinated atoms that a fast quench leaves. U is the level at which a charge gains an electron less that at which it loses one. It is given only at sites where every carrier is on or beside the defect, and the spin on the Tl changes in both steps with no bond between anions made or broken, so its mean needn't be the difference of the mean levels. A carrier counts as spread if under about half of it lies in a sphere of 15 atoms' volume. So small a cell can't hold a shallow, hydrogen-like state. A state with no unpaired electron is spin-restricted. Each method has its own state of each charge, which is the lowest that it found, except that one with a spread carrier has to be 0.7 eV lower to count, and one with a carrier trapped elsewhere 0.5 eV. Charges that weren't tried can be lower, as the film itself can trap further carriers. A bond is any contact within 0.45 Å of the covalent radii's sum that no third atom bridges at over 80°. Formation energies have the Fermi level at the method's own valence edge, and exchange atoms with hcp Tl and Si. They leave out what the glass itself gained, where undoing the defect shows a gain. If the Tl held all the change, its formal valence would be the charge plus 4.", "charges_tried": ["0", "−1", "−2", "−3"], "sites": 6, "levels": [{"charges": "0/−1", "above_valence_edge_in_hse06_ev": {"mean": 0.71, "standard_deviation": 0.13, "sites": 6}, "below_conduction_edge_in_hse06_ev": {"mean": 3.5, "standard_deviation": 0.29, "sites": 6}, "above_valence_edge_by_site_in_hse06_ev": [0.62, 0.7, 0.74, 0.55, 0.91, 0.76], "above_valence_edge_where_all_carriers_are_on_or_beside_the_defect_in_hse06_ev": {"mean": 0.76, "sites": 1}, "above_valence_edge_in_r2scan_ev": {"mean": 0.23, "standard_deviation": 0.13, "sites": 6}, "notes_on_hse06": ["At 5 of the 6 sites a carrier lies mainly on the film's atoms beyond the defect's first neighbours at charge 0, in a trap that the film has anyway or that the defect made.", "At 1 of the 6 sites the spin changes on the atoms beside the Tl, and hardly on the Tl itself."]}, {"charges": "−1/−2", "above_valence_edge_in_hse06_ev": {"mean": 3.31, "standard_deviation": 0.55, "sites": 6}, "below_conduction_edge_in_hse06_ev": {"mean": 0.9, "standard_deviation": 0.38, "sites": 6}, "above_valence_edge_by_site_in_hse06_ev": [3.75, 3.78, 3.38, 3.12, 3.54, 2.3], "above_valence_edge_where_all_carriers_are_on_or_beside_the_defect_in_hse06_ev": {"mean": 3.18, "standard_deviation": 0.64, "sites": 4}, "above_valence_edge_in_r2scan_ev": {"mean": 2.5, "standard_deviation": 0.59, "sites": 6}, "notes_on_hse06": ["At 2 of the 6 sites a carrier lies mainly on the film's atoms beyond the defect's first neighbours at charge −2, in a trap that the film has anyway or that the defect made."]}, {"charges": "−2/−3", "above_valence_edge_in_hse06_ev": {"mean": 2.84, "standard_deviation": 1.01, "sites": 6}, "below_conduction_edge_in_hse06_ev": {"mean": 1.37, "standard_deviation": 0.94, "sites": 6}, "above_valence_edge_by_site_in_hse06_ev": [3.18, 3.41, 3.65, 1.13, 3.57, 2.1], "above_valence_edge_where_all_carriers_are_on_or_beside_the_defect_in_hse06_ev": {"mean": 2.5, "standard_deviation": 1.1, "sites": 4}, "above_valence_edge_in_r2scan_ev": {"mean": 2.22, "standard_deviation": 0.94, "sites": 6}, "notes_on_hse06": ["At 1 of the 6 sites a carrier lies mainly on the film's atoms beyond the defect's first neighbours at charge −2, in a trap that the film has anyway or that the defect made.", "At 1 of the 6 sites a carrier lies mainly on the film's atoms beyond the defect's first neighbours at charge −2 and −3, in a trap that the film has anyway or that the defect made."]}, {"charges": "−1/−3", "above_valence_edge_in_hse06_ev": {"mean": 3.08, "standard_deviation": 0.71, "sites": 6}, "below_conduction_edge_in_hse06_ev": {"mean": 1.13, "standard_deviation": 0.59, "sites": 6}, "above_valence_edge_by_site_in_hse06_ev": [3.46, 3.6, 3.51, 2.13, 3.56, 2.2], "above_valence_edge_where_all_carriers_are_on_or_beside_the_defect_in_hse06_ev": {"mean": 2.99, "standard_deviation": 0.76, "sites": 5}, "above_valence_edge_in_r2scan_ev": {"mean": 2.36, "standard_deviation": 0.7, "sites": 6}, "notes_on_hse06": ["At 1 of the 6 sites a carrier lies mainly on the film's atoms beyond the defect's first neighbours at charge −3, in a trap that the film has anyway or that the defect made."]}], "vertical_levels": [{"from_charge": "0", "to_charge": "−1", "above_valence_edge_in_hse06_ev": {"mean": 1.88, "sites": 1}, "below_conduction_edge_in_hse06_ev": {"mean": 2.04, "sites": 1}, "above_valence_edge_by_site_in_hse06_ev": [null, null, null, null, null, 1.88], "notes_on_hse06": ["At 5 of the 6 sites there is no value, as a carrier lay away from the defect, the orbital nearest the gap wasn't the defect's, the changed state wasn't found on it, or a calculation failed. The mean leaves such sites out."]}, {"from_charge": "−1", "to_charge": "−2", "above_valence_edge_in_hse06_ev": {"mean": 4.52, "standard_deviation": 0.36, "sites": 3}, "below_conduction_edge_in_hse06_ev": {"mean": -0.36, "standard_deviation": 0.1, "sites": 3}, "above_valence_edge_by_site_in_hse06_ev": [4.88, null, null, 4.54, null, 4.16], "notes_on_hse06": ["At 3 of the 6 sites it lies within the conduction band.", "At 3 of the 6 sites there is no value, as a carrier lay away from the defect, the orbital nearest the gap wasn't the defect's, the changed state wasn't found on it, or a calculation failed. The mean leaves such sites out."]}, {"from_charge": "−2", "to_charge": "−1", "above_valence_edge_in_hse06_ev": {"mean": 1.71, "standard_deviation": 0.76, "sites": 4}, "below_conduction_edge_in_hse06_ev": {"mean": 2.44, "standard_deviation": 0.67, "sites": 4}, "above_valence_edge_by_site_in_hse06_ev": [2.21, null, null, 1.09, 2.51, 1.02], "notes_on_hse06": ["At 2 of the 6 sites there is no value, as a carrier lay away from the defect, the orbital nearest the gap wasn't the defect's, the changed state wasn't found on it, or a calculation failed. The mean leaves such sites out."]}, {"from_charge": "−2", "to_charge": "−3", "above_valence_edge_in_hse06_ev": {"mean": 3.81, "standard_deviation": 0.82, "sites": 4}, "below_conduction_edge_in_hse06_ev": {"mean": 0.34, "standard_deviation": 0.68, "sites": 4}, "above_valence_edge_by_site_in_hse06_ev": [4.57, null, null, 3.18, 4.46, 3.03], "notes_on_hse06": ["At 2 of the 6 sites it lies within the conduction band.", "At 2 of the 6 sites there is no value, as a carrier lay away from the defect, the orbital nearest the gap wasn't the defect's, the changed state wasn't found on it, or a calculation failed. The mean leaves such sites out."]}, {"from_charge": "−3", "to_charge": "−2", "above_valence_edge_in_hse06_ev": {"mean": 2.15, "standard_deviation": 0.6, "sites": 4}, "below_conduction_edge_in_hse06_ev": {"mean": 2.08, "standard_deviation": 0.54, "sites": 4}, "above_valence_edge_by_site_in_hse06_ev": [2.18, 2.26, null, null, 2.81, 1.36], "notes_on_hse06": ["At 2 of the 6 sites there is no value, as a carrier lay away from the defect, the orbital nearest the gap wasn't the defect's, the changed state wasn't found on it, or a calculation failed. The mean leaves such sites out."]}], "u_by_charge_in_hse06_ev": {"−2": {"mean": -0.68, "standard_deviation": 0.91, "sites": 4}}, "states_in_hse06": [{"charge": "0", "sites_by_where_its_carriers_lie": {"some trapped elsewhere in the film": 5, "on or beside the defect": 1}, "sites_where_it_is_the_lowest_of_the_charges_tried_somewhere_in_the_gap": 6, "sites_by_unpaired_electrons": {"1": 6}, "sites_by_element_with_most_spin": {"N": 6}, "the_guests_spin_and_bonds_are_of": "the 1 of these sites with no carrier elsewhere", "spin_on_the_added_Tl_where_the_state_has_unpaired_electrons": {"mean": 0.03, "sites": 1}, "bonds_of_the_added_Tl": {"N": {"mean_number": 4.0, "mean_length_angstrom": 2.21}}, "formation_energy_in_r2scan_ev": {"mean": 6.82, "standard_deviation": 0.74, "sites": 6}}, {"charge": "−1", "sites_where_it_is_the_lowest_of_the_charges_tried_somewhere_in_the_gap": 6, "sites_by_unpaired_electrons": {"0": 6}, "bonds_of_the_added_Tl": {"N": {"mean_number": 4.0, "mean_length_angstrom": 2.15}}, "formation_energy_in_r2scan_ev": {"mean": 7.05, "standard_deviation": 0.83, "sites": 6}}, {"charge": "−2", "sites_by_where_its_carriers_lie": {"on or beside the defect": 4, "some trapped elsewhere in the film": 2}, "sites_where_it_is_the_lowest_of_the_charges_tried_somewhere_in_the_gap": 2, "sites_by_unpaired_electrons": {"1": 6}, "sites_by_element_with_most_spin": {"Tl": 4, "Si": 2}, "the_guests_spin_and_bonds_are_of": "the 4 of these sites with no carrier elsewhere", "spin_on_the_added_Tl_where_the_state_has_unpaired_electrons": {"mean": 0.38, "standard_deviation": 0.01, "sites": 4}, "bonds_of_the_added_Tl": {"N": {"mean_number": 3.0, "mean_length_angstrom": 2.28}}, "formation_energy_in_r2scan_ev": {"mean": 9.55, "standard_deviation": 0.88, "sites": 6}}, {"charge": "−3", "sites_by_where_its_carriers_lie": {"on or beside the defect": 5, "some trapped elsewhere in the film": 1}, "sites_where_it_is_the_lowest_of_the_charges_tried_somewhere_in_the_gap": 6, "sites_by_unpaired_electrons": {"0": 6}, "the_guests_spin_and_bonds_are_of": "the 5 of these sites with no carrier elsewhere", "bonds_of_the_added_Tl": {"N": {"mean_number": 2.8, "mean_length_angstrom": 2.33}, "Si": {"mean_number": 0.4, "mean_length_angstrom": 2.58}}, "formation_energy_in_r2scan_ev": {"mean": 11.77, "standard_deviation": 1.75, "sites": 6}}], "film": {"cells": 6, "atoms_in_a_cell": {"N": 64, "Si": 48}, "atoms_of_all_its_cells_by_number_of_bonds_in_r2scan": {"N": {"2": 9, "3": 355, "4": 20}, "Si": {"4": 277, "5": 11}}, "density_in_r2scan_rvv10_g_per_cm3": 3.07, "static_dielectric_constant_in_r2scan": 8.51, "electronic_dielectric_constant_in_r2scan": 4.21, "gap_in_hse06_ev": 4.21, "gap_in_r2scan_ev": 3.29, "cells_found_to_trap_one_hole_stably_with_nothing_added_in_hse06": "6 of 6", "level_of_that_hole_above_valence_edge_in_hse06_ev": {"mean": 0.37, "standard_deviation": 0.08, "sites": 6}, "cells_found_to_trap_one_electron_stably_with_nothing_added_in_hse06": "6 of 6", "level_of_that_electron_above_valence_edge_in_hse06_ev": {"mean": 3.05, "standard_deviation": 0.23, "sites": 6}}, "run_times": ["a batch of r²SCAN relaxations in our DFT code, 96 runs (112 atoms): 10 to 930 s each on 16 vCPUs (AMD EPYC).", "a batch of HSE06 relaxations in our DFT code, 37 runs (112 atoms): 22 to 662 s each on 16 vCPUs (AMD EPYC).", "a batch of HSE06 single points in our DFT code, 5 runs (112 atoms): 48 to 192 s each on 16 vCPUs (AMD EPYC)."]}